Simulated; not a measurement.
{"formula": "Co2FeRhSe6", "space_group": "R3", "property": "orbital make-up of the electronic states", "method": {"name": "r²SCAN, with Löwdin's projections of the states", "program": "our DFT code", "known_error": "In our tests on 61 crystals, our DFT code and VASP agreed within 0.05 eV on a centre and 1 point on a share nine times in ten, but another choice of orbitals often changes a share by 10 to 60% of itself, and typically moves a centre by 0.1 eV, or by 0.3 for an early metal's d and 0.7 for a metal's p."}, "notes": ["Our DFT code projects the states on free atoms' orbitals, made orthogonal by Löwdin's method, and our own script averages over energy, so counts and shares are approximate.", "A shell's centre is the mean energy of the middle 80% of its filled states, over all its element's atoms, and its marks are the means around their 10% and 90% points. Its count includes its share of the bonds, so a formally empty shell has one too.", "Energies are from the Fermi level, and states are counted down to −12 eV, or −17 for Se 4p. A shell may have gaps between its marks, so its centre is a mean and needn't be a level. Weight in a distant band can pull a mark far out, and the centre too.", "Densities of states are of both spins, and are converged to about 5%, except beside narrow peaks and in dips. Those at the Fermi level are averaged over about 0.1 eV, so beside a steep edge they take in its tail.", "The rest of the states lies in shells that aren't named, such as most elements' outer s, or in no orbital, as between the atoms. Most metals' empty p shells aren't projected on, so their neighbours' counts and shares take in part of that weight.", "These states are calculated without spin–orbit coupling, which would split Se 4p.", "The remaining notes are on the crystal's structure and ground state.", "Without a U, r²SCAN can turn an insulating sulfide or selenide with moments into a metal, as r²SCAN did GaV₄S₈ in our tests, though most such metals had no gap in HSE06 either.", "r²SCAN can give a metal moments that are too large, or that the real one lacks, and can choose the wrong order."], "values": {"filled_shells": {"Co 3d": {"electrons_per_atom": 7.8, "centre_eV": -1.9, "lower_mark_eV": -4.2, "upper_mark_eV": -0.8}, "Fe 3d": {"electrons_per_atom": 6.7, "centre_eV": -2.31, "lower_mark_eV": -4.6, "upper_mark_eV": -0.6}, "Rh 4d": {"electrons_per_atom": 8.0, "centre_eV": -2.96, "lower_mark_eV": -5.5, "upper_mark_eV": -1.1}, "Se 4p": {"electrons_per_atom": 4.4, "centre_eV": -3.97, "lower_mark_eV": -6.4, "upper_mark_eV": -1.1}}, "states_at_the_fermi_level_per_eV_per_atom": 0.25, "mean_states_per_eV_per_atom_in_ranges_from_the_fermi_level": {"−1.5 to 0 eV": 0.93, "−0.3 to 0 eV": 0.36, "0 to 0.3 eV": 0.34, "0 to 1.5 eV": 0.55}, "shares_at_the_fermi_level_percent": {"Se 4p": 45, "Co 3d": 28, "Fe 3d": 14, "Rh 4d": 6, "the rest": 6}, "states_at_the_fermi_level_per_eV_per_atom_of_its_element": {"Co 3d": 0.35, "Fe 3d": 0.36, "Rh 4d": 0.15, "Se 4p": 0.19}}, "structure": {"cell": {"a": 6.144, "c": 15.938}, "sites": [["Co", "3a", 0, 0, 0], ["Co", "3a", 0, 0, 0.5008], ["Fe", "3a", 0, 0, 0.6953], ["Rh", "3a", 0, 0, 0.1976], ["Se", "9b", 0.0071, 0.3141, 0.0963], ["Se", "9b", 0.0115, 0.7022, 0.5995]], "relaxed_in": "r²SCAN", "starting_structure": "a calculated one from the Alexandria database"}, "ground_state": {"method": "r²SCAN", "program": "our DFT code", "energy_above_hull_meV_per_atom": 105, "magnetic_order": "ferrimagnetic"}, "notes_on_the_results": {"notes": ["Within 1.5 eV of the Fermi level the density of states, per eV and atom and averaged over about 0.1 eV, is highest (1.51) at −1.20 eV. Within 1.5 eV of the Fermi level it is lowest (0.25) at the Fermi level."]}, "run_times": {"this_property": ["Our DFT code, r²SCAN single point with density of states (10 atoms, 7×7×7 k-mesh, 13×13×13 k-mesh for the density of states, spin-polarised): 3.4 min on 16 vCPUs (Intel Xeon)."]}}